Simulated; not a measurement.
{"formula": "GdAg2In", "space_group": "Fm-3m", "property": "Bader charges", "method": {"name": "r²SCAN, with Bader's analysis of the density", "program": "our DFT code", "known_error": "In our tests on over 100 crystals, our DFT code's and VASP's mean charges of an element differed by 0.01 e in the median, and by about 0.3 e at most, in perchlorates, where our DFT code's match a calculation with all the electrons."}, "notes": ["A Bader charge is not an oxidation state: in a salt it's usually smaller, and in an alloy it also counts how the atoms share the space.", "Our own script averages the atoms' charges, and gives any maximum of the density on a bond between two like atoms of a non-metal or metalloid to those atoms.", "Electrons between the atoms, as in an electride, count as an atom's unless the density has a maximum there.", "The remaining notes are on the crystal's structure and ground state.", "r²SCAN can choose the wrong magnetic order in a metal."], "structure": {"cell": {"a": 6.994}, "sites": [["Gd", "4a", 0, 0, 0], ["Ag", "8c", 0.25, 0.25, 0.25], ["In", "4b", 0.5, 0.5, 0.5]], "relaxed_in": "r²SCAN", "starting_structure": "a measured one from the Crystallography Open Database"}, "values": {"mean_charges_e": {"Gd": 1.51, "Ag": -0.7, "In": -0.11}, "mean_basin_volumes_Å3": {"Gd": 17.7, "Ag": 22.5, "In": 22.9}}, "ground_state": {"method": "r²SCAN", "program": "our DFT code", "energy_above_hull_meV_per_atom": 0, "magnetic_order": "antiferromagnetic"}, "run_times": {"this_property": ["Our DFT code, r²SCAN single point with Bader charges (8 atoms, 1,372 k-points, spin-polarised): 28 s on 16 vCPUs (AMD EPYC)."]}}